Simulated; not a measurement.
{"formula": "Y4As2TeSe", "space_group": "P2/m", "property": "orbital make-up of the electronic states", "method": {"name": "r²SCAN+rVV10, with Löwdin's projections of the states", "program": "our DFT code", "known_error": "In our tests on 61 crystals, our DFT code and VASP agreed within 0.05 eV on a centre and 1 point on a share nine times in ten, but another choice of orbitals often changes a share by 10 to 60% of itself, and typically moves a centre by 0.1 eV, or by 0.3 for an early metal's d and 0.7 for a metal's p."}, "notes": ["Our DFT code projects the states on free atoms' orbitals, made orthogonal by Löwdin's method, and our own script averages over energy, so counts and shares are approximate.", "A shell's centre is the mean energy of the middle 80% of its filled states, over all its element's atoms, and its marks are the means around their 10% and 90% points. Its count includes its share of the bonds, so a formally empty shell has one too.", "Energies are from the Fermi level, and states are counted down to −17 eV. A shell may have gaps between its marks, so its centre is a mean and needn't be a level. Weight in a distant band can pull a mark far out, and the centre too.", "Densities of states are of both spins, and are converged to about 5%, except beside narrow peaks and in dips. Those at the Fermi level are averaged over about 0.1 eV, so beside a steep edge they take in its tail.", "The rest of the states lies in shells that aren't named, such as most elements' outer s, or in no orbital, as between the atoms. Most metals' empty p shells aren't projected on, so their neighbours' counts and shares take in part of that weight.", "The d shell of Y is wide enough to take in part of the neighbours' states, so its weight in the filled states and at the Fermi level can be too high.", "These states are calculated without spin–orbit coupling, which would split Se 4p and Te 5p."], "structure": {"cell": {"a": 7.169, "b": 4.135, "c": 7.264, "beta": 109.18}, "sites": [["Y", "2m", 0.2659, 0, 0.7757], ["Y", "2n", 0.2503, 0.5, 0.2302], ["As", "1a", 0, 0, 0], ["As", "1e", 0.5, 0.5, 0], ["Te", "1f", 0, 0.5, 0.5], ["Se", "1g", 0.5, 0, 0.5]], "relaxed_in": "r²SCAN+rVV10", "starting_structure": "a calculated one from the Alexandria database"}, "values": {"filled_shells": {"Y 4d": {"electrons_per_atom": 2.1, "centre_eV": null, "lower_mark_eV": null, "upper_mark_eV": -0.4}, "As 4s": {"electrons_per_atom": 1.5, "centre_eV": -11.46, "lower_mark_eV": -11.7, "upper_mark_eV": -11.0}, "As 4p": {"electrons_per_atom": 3.9, "centre_eV": -3.36, "lower_mark_eV": -4.8, "upper_mark_eV": -2.6}, "Te 5s": {"electrons_per_atom": 1.6, "centre_eV": -12.74, "lower_mark_eV": -12.9, "upper_mark_eV": -12.1}, "Te 5p": {"electrons_per_atom": 4.5, "centre_eV": -4.34, "lower_mark_eV": -5.6, "upper_mark_eV": -2.9}, "Se 4p": {"electrons_per_atom": 4.7, "centre_eV": -4.64, "lower_mark_eV": -5.6, "upper_mark_eV": -3.4}}, "states_at_the_fermi_level_per_eV_per_atom": 0.37, "mean_states_per_eV_per_atom_in_ranges_from_the_fermi_level": {"−1.5 to 0 eV": 0.17, "−0.3 to 0 eV": 0.35, "0 to 0.3 eV": 0.33, "0 to 1.5 eV": 0.51}, "shares_at_the_fermi_level_percent": {"Y 4d": 84, "As 4p": 5, "Te 5p": 3, "Se 4p": 3, "the rest": 5}, "states_at_the_fermi_level_per_eV_per_atom_of_its_element": {"Y 4d": 0.62, "As 4s": 0.004, "As 4p": 0.071, "Te 5s": 0.003, "Te 5p": 0.09, "Se 4p": 0.075}}, "ground_state": {"method": "r²SCAN+rVV10", "program": "our DFT code", "energy_above_hull_meV_per_atom": 23, "magnetic_order": "none"}, "notes_on_the_results": {"notes": ["Part of Y 4d lies far down, among the s bands, which pull its lower mark down to −9.5 eV, and can pull its centre too, which comes out at −3.61 eV, so neither is given as a value.", "Within 1.5 eV of the Fermi level the density of states, per eV and atom and averaged over about 0.1 eV, is highest (0.84) at the upper end of that range. Unaveraged, it is under 0.002, as in a gap or a very light band, from about −1.66 to −1.46 eV."]}, "run_times": {"this_property": ["Our DFT code, r²SCAN+rVV10 single point with density of states (8 atoms, 270 k-points, 1,600-point k-mesh for the density of states): 56 s on 16 vCPUs (Intel Xeon)."]}}